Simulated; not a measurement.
{"formula": "WP3O9", "space_group": "Cc", "property": "magnetic ordering temperature, exchange couplings and magnons", "method": {"name": "r²SCAN+U (U = 3 eV on W) fit to collinear orders' energies, with a classical Monte Carlo", "program": "The DFT code and UppASD 6.0.2", "known_error": "On oxides and fluorides with a U it was mostly too low, and came within a quarter of the measured ordering temperature for 7 of 9 in our first test but only 1 of 11 in a second, where it gave 0.1 to 2 times the measured one, and it was far too high for a ferromagnetic iodide."}, "notes": ["These values belong to the calculated collinear order, which may well not be the real one, and another order would have others.", "The couplings are from the energies of collinear orders, with the relaxed crystal held. 16 runs were made, in cells of up to 52 atoms. The k-meshes have 16 to 36 points.", "The model leaves out anisotropy, which can hold a collinear order against a small gain.", "The Curie–Weiss temperature is much rougher than an ordering temperature, and can have the wrong sign where couplings compete.", "A coupling's neighbours are the number of such pairs that an atom of its first site has, on average.", "With the same couplings, quantum spins S would have mean-field and Curie–Weiss temperatures (S + 1)/S times as large as these classical ones.", "With a U the couplings and magnons may still be too strong. Classical spins order too low, which can hide that in the temperature.", "The values leave out spin–orbit coupling.", "The remaining notes are on the crystal's structure and ground state.", "The gap in r²SCAN+U may be too narrow, but a U on Mo or W can also open a gap in a crystal that is really a metal.", "The magnetic orders were compared without spin–orbit coupling, which is strong on W, and can change which is lowest.", "r²SCAN+U can choose the wrong magnetic order, or give one to a crystal that really has none."], "caution": "Some of these results are doubtful; see the notes after them.", "values": {"curie_temperature_K": null, "mean_field_temperature_K": null, "curie_weiss_temperature_K": -0.63, "model_keeps_the_order": false, "magnon_bandwidth_meV": null, "mean_spins_with_what_they_induce_μB": {"W": 3.0}, "chief_couplings": [{"pair": "W–W", "distance_Å": 5.47, "neighbours": 2, "J_meV": -0.29}, {"pair": "W–W", "distance_Å": 5.77, "neighbours": 2, "J_meV": -0.03}, {"pair": "W–W", "distance_Å": 5.94, "neighbours": 2, "J_meV": 0.25}, {"pair": "W–W", "distance_Å": 7.56, "neighbours": 2, "J_meV": -0.03}, {"pair": "W–W", "distance_Å": 8.44, "neighbours": 2, "J_meV": 0.02}]}, "structure": {"cell": {"a": 13.586, "b": 6.64, "c": 9.646, "beta": 127.06}, "sites": [["W", "4a", 0, 0.2383, 0], ["P", "4a", 0.1435, 0.1034, 0.8269], ["P", "4a", 0.2435, 0.4339, 0.7337], ["P", "4a", 0.3557, 0.0871, 0.6724], ["O", "4a", 0.0376, 0.1195, 0.8344], ["O", "4a", 0.1278, 0.0353, 0.1939], ["O", "4a", 0.1551, 0.4217, 0.0962], ["O", "4a", 0.1728, 0.3214, 0.795], ["O", "4a", 0.2678, 0.0561, 0.0116], ["O", "4a", 0.2663, 0.2692, 0.6355], ["O", "4a", 0.361, 0.4888, 0.3925], ["O", "4a", 0.3913, 0.0194, 0.3322], ["O", "4a", 0.457, 0.1587, 0.6669]], "relaxed_in": "r²SCAN+U (U = 3 eV on W)", "starting_structure": "a calculated one from the Alexandria database"}, "ground_state": {"method": "r²SCAN+U", "program": "dft", "energy_above_hull_meV_per_atom": 0, "magnetic_order": "ferromagnetic", "kind_of_order_is_decided_in_this_method": false}, "notes_on_the_results": {"notes": ["They are fitted to E = −Σ J e·e over pairs of unit vectors, so a positive J favours parallel spins. There are 7 couplings, out to 8.4 Å, which take in those of longer bonds. Of the couplings, 2 are too small to tell from none, and taken as none. The fit misses the energies by 0.00 meV per spin, where those energies span 1.0 meV per spin. One of the orders lies 0.59 meV per spin below the calculated order.", "All of one atom's couplings add up to: W −0.16 meV.", "Cooled in UppASD, the model ends in another collinear order, 0.59 meV per spin below this order. In that state the W–W pairs at 5.47 Å that are parallel in this order have a mean cosine of −1.00, and the W–W pairs at 7.56 Å that are parallel in this order have a mean cosine of −1.00.", "In a classical Monte Carlo (UppASD) the cooled state orders at 2.3 K, against 3.9 K in mean field. Since that state isn't the collinear order that was calculated, neither of its temperatures is given as a value.", "The remaining notes are on the crystal's structure and ground state.", "The magnetic order is undecided, since the lowest states are too close to rank with confidence.", "The gap depends on the order: in r²SCAN+U and on the same k-points, another state, with opposed spins and no net moment, has a gap that is 0.17 eV wider."]}, "run_times": {"this_property": ["r²SCAN+U single point, 16 runs (spin-polarised): from 12 s (26 atoms, 36 k-points) to 44 s (52 atoms, 18 k-points) on 16 vCPUs (AMD EPYC), summing to 7.8 min.", "UppASD, classical Heisenberg Monte Carlo temperature scan with the model's ground state (2 spins and 10 couplings per cell, supercells of some thousands of spins): 25 s on 16 vCPUs (AMD EPYC).", "Together these used 2.2 vCPU-hours."]}}